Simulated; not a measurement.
{"material": "amorphous Ti₀.₆Nb₀.₄O₂.₂ on GaN", "family": "amorphous insulators on GaN and silicon carbide", "design": {"channel": "GaN", "host": "Ti", "guest": "Nb", "share": 0.4, "nitrogen": 0}, "what": "one cell of amorphous Ti₀.₆Nb₀.₄O₂.₂", "formula": "Nb12Ti18O66", "method": "Quenched from the melt with the learned potential PET-MAD, which also gave the vibrations, and relaxed with its cell in r²SCAN (our DFT code). The gap with vibrations is from one snapshot, so its difference from the gap at rest is noisy. A gap is at Γ. It passes over one filled level for every 20 anions, and up to as many empty ones that are spread over fewer than ten atoms. The optical permittivity is from r²SCAN in VASP.", "check_against_measurements": {"summary": "Barriers for holes were compared with 18 photoemission values from three groups, mostly of simple oxides on GaN. A change of insulator within one group's values was 0.63 eV off, against 1.03 eV for predicting no change, but among the metal oxides alone it was hardly better than predicting no change. Barriers for electrons failed the same check (1.6 eV off, no better than no change), and oxynitrides, the interface's own dipole and the other properties are unchecked.", "properties": {"barrier for holes": {"bar": "missed, with an error in a change of 0.63 eV, where 0.5 was allowed and predicting no change gives 1.03", "least_change_taken_as_resolved": "0.65 eV"}}, "failed": {"barrier for electrons": "an error in a change of 1.63 eV, against a bar of 0.50 and 1.60 for predicting no change"}}, "known_limit": "Against 12 measured cases on GaN and SiC, ten of this method's conduction edges were within about 0.8 eV, as often high as low. MgO's was about 3 eV too low, and that of an oxide of Al and Ti 1.5 eV too high. So a change in the barrier for electrons between insulators was no better than predicting none.", "caveats": ["By our own rule, a cell is partly crystallised if its cations' strongest Bragg peak is over half a perfect crystal's. Glassy ones have 0.15 to 0.4 of it, and some lie between.", "The hybrid's gaps of these glasses can miss those of real films by about 2 eV either way. Silica's is 9.9 eV against a measured 8.9 (Afanas'ev and Stesmans, 2000), and MgO's barriers on GaN are 2.3 eV for holes and 0.1 for electrons, against a measured 1.2 and 2.8 (Supardan and colleagues, 2019)."], "quench_ps": 14.1, "partly_crystallised": false, "density_g_cm3": 3.144, "optical_permittivity_zz": 3.808, "gap_ev": {"r2scan": 3.485, "hse06": 4.652, "dielectric_dependent_pbe0": 5.539, "dielectric_dependent_pbe0_with_vibrations": 5.14}, "cations": {"Nb": {"anions_around": 5.167, "median_bond_angstrom": 1.927}, "Ti": {"anions_around": 5.0, "median_bond_angstrom": 1.868}}, "largest_force_left_ev_angstrom": 0.048, "structure_from_learned_potential": {"lattice_angstrom": [[11.653, 0.0, 0.0], [0.0, 11.653, 0.0], [0.0, 0.0, 11.653]], "sites_fractional": [["Ti", 0.3318, 0.3699, 0.6038], ["Nb", 0.7442, 0.4869, 0.6387], ["O", 0.0828, 0.3624, 0.2212], ["Nb", 0.9756, 0.0339, 0.2154], ["O", 0.6801, 0.5356, 0.2367], ["O", 0.9457, 0.5709, 0.2934], ["O", 0.86, 0.9444, 0.1361], ["Ti", 0.2047, 0.0801, 0.3025], ["O", 0.0541, 0.1168, 0.3414], ["O", 0.4515, 0.1791, 0.0082], ["O", 0.7686, 0.4715, 0.7968], ["O", 0.9952, 0.0025, 0.7807], ["Nb", 0.9389, 0.8506, 0.7776], ["O", 0.6716, 0.8266, 0.0582], ["O", 0.6138, 0.685, 0.4101], ["O", 0.278, 0.9135, 0.6788], ["O", 0.6683, 0.5225, 0.993], ["O", 0.0803, 0.554, 0.0782], ["O", 0.9963, 0.3899, 0.4406], ["O", 0.8524, 0.3661, 0.245], ["Nb", 0.5399, 0.2316, 0.1491], ["O", 0.3125, 0.1115, 0.1769], ["Ti", 0.0676, 0.5798, 0.714], ["O", 0.9499, 0.1627, 0.1148], ["Ti", 0.2856, 0.8429, 0.9811], ["O", 0.4446, 0.2781, 0.5431], ["Ti", 0.7411, 0.6267, 0.3434], ["O", 0.9608, 0.5929, 0.867], ["O", 0.2226, 0.4842, 0.365], ["O", 0.8038, 0.7461, 0.2512], ["Nb", 0.3174, 0.7559, 0.7021], ["Ti", 0.3917, 0.7215, 0.23], ["Ti", 0.8209, 0.7989, 0.0987], ["Ti", 0.1967, 0.9265, 0.5434], ["O", 0.9683, 0.8949, 0.344], ["O", 0.9127, 0.1493, 0.5649], ["O", 0.1088, 0.4523, 0.7973], ["Ti", 0.9834, 0.7455, 0.2946], ["O", 0.2111, 0.2501, 0.9695], ["O", 0.5398, 0.2581, 0.3065], ["O", 0.4747, 0.6308, 0.1394], ["Ti", 0.9005, 0.8619, 0.5051], ["Ti", 0.5803, 0.5174, 0.1177], ["Ti", 0.1757, 0.3188, 0.8273], ["O", 0.6879, 0.251, 0.0978], ["O", 0.2474, 0.2277, 0.3463], ["O", 0.0996, 0.5772, 0.5455], ["Nb", 0.0237, 0.6774, 0.9939], ["O", 0.8558, 0.6342, 0.0508], ["O", 0.2211, 0.6295, 0.7291], ["O", 0.8266, 0.1309, 0.2933], ["O", 0.0729, 0.2241, 0.7569], ["O", 0.5463, 0.4623, 0.4396], ["Ti", 0.5712, 0.3032, 0.4633], ["Ti", 0.9534, 0.5332, 0.4767], ["O", 0.4968, 0.3856, 0.1161], ["O", 0.9087, 0.7134, 0.4528], ["O", 0.4364, 0.9256, 0.024], ["O", 0.9982, 0.7681, 0.1396], ["O", 0.375, 0.6608, 0.3813], ["O", 0.1958, 0.3347, 0.5455], ["Nb", 0.553, 0.9162, 0.1241], ["O", 0.3589, 0.7777, 0.8603], ["Ti", 0.8027, 0.1133, 0.4514], ["Ti", 0.8192, 0.5139, 0.944], ["O", 0.8985, 0.8143, 0.9294], ["O", 0.1435, 0.7706, 0.9448], ["O", 0.2446, 0.9949, 0.9492], ["O", 0.1729, 0.0887, 0.5857], ["O", 0.5832, 0.0626, 0.1701], ["O", 0.2514, 0.9707, 0.4028], ["O", 0.9179, 0.5255, 0.6355], ["O", 0.2905, 0.7783, 0.1282], ["O", 0.6822, 0.3544, 0.5895], ["O", 0.6194, 0.5852, 0.6255], ["Ti", 0.8267, 0.2369, 0.1734], ["Nb", 0.9731, 0.4595, 0.172], ["Nb", 0.5024, 0.6034, 0.5035], ["O", 0.1226, 0.999, 0.1751], ["O", 0.0326, 0.9262, 0.5678], ["O", 0.7871, 0.9608, 0.4681], ["O", 0.833, 0.8427, 0.6613], ["O", 0.4894, 0.8419, 0.2511], ["O", 0.4462, 0.7225, 0.618], ["O", 0.3609, 0.5181, 0.5616], ["Nb", 0.0362, 0.1053, 0.6574], ["Nb", 0.3016, 0.1271, 0.0214], ["O", 0.1331, 0.7043, 0.3384], ["Nb", 0.1503, 0.3486, 0.3853], ["O", 0.6693, 0.1744, 0.473], ["Ti", 0.2185, 0.6345, 0.4428], ["O", 0.7887, 0.5267, 0.4646], ["O", 0.0385, 0.7435, 0.725], ["O", 0.311, 0.3315, 0.7552], ["O", 0.8938, 0.4056, 0.0299], ["O", 0.2292, 0.7653, 0.5394]]}, "structure_after_r2scan": {"lattice_angstrom": [[11.81, 0.256, -0.18], [0.256, 11.958, 0.048], [-0.18, 0.048, 11.348]], "sites_fractional": [["Ti", 0.3412, 0.3794, 0.6101], ["Nb", 0.7553, 0.4823, 0.6276], ["O", 0.0904, 0.3597, 0.2162], ["Nb", 0.9701, 0.0203, 0.2182], ["O", 0.6912, 0.5324, 0.2255], ["O", 0.9399, 0.5719, 0.2924], ["O", 0.8496, 0.9449, 0.1356], ["Ti", 0.1926, 0.0705, 0.3102], ["O", 0.0452, 0.1002, 0.3471], ["O", 0.4434, 0.189, 0.0252], ["O", 0.7794, 0.4659, 0.7901], ["O", 0.9965, 0.0091, 0.7856], ["Nb", 0.9505, 0.857, 0.7741], ["O", 0.6625, 0.845, 0.0507], ["O", 0.6045, 0.6773, 0.3967], ["O", 0.2731, 0.9008, 0.6847], ["O", 0.6682, 0.5385, 0.9764], ["O", 0.0688, 0.5584, 0.0888], ["O", 0.0105, 0.3966, 0.4362], ["O", 0.8614, 0.3583, 0.2463], ["Nb", 0.5466, 0.247, 0.1399], ["O", 0.2829, 0.1032, 0.1727], ["Ti", 0.0748, 0.5801, 0.7207], ["O", 0.9434, 0.1533, 0.1186], ["Ti", 0.275, 0.8434, 0.9856], ["O", 0.4525, 0.2876, 0.5501], ["Ti", 0.7381, 0.6277, 0.3341], ["O", 0.9624, 0.5955, 0.8651], ["O", 0.233, 0.4812, 0.3624], ["O", 0.7967, 0.7468, 0.2476], ["Nb", 0.317, 0.7436, 0.707], ["Ti", 0.4135, 0.7359, 0.2374], ["Ti", 0.8115, 0.8061, 0.092], ["Ti", 0.1891, 0.9157, 0.5488], ["O", 0.9635, 0.8871, 0.3462], ["O", 0.9003, 0.1404, 0.5634], ["O", 0.1133, 0.4505, 0.8054], ["Ti", 0.9796, 0.7387, 0.2967], ["O", 0.2136, 0.2308, 0.9524], ["O", 0.5418, 0.2692, 0.3026], ["O", 0.4893, 0.6457, 0.1394], ["Ti", 0.8983, 0.8585, 0.5051], ["Ti", 0.5865, 0.5287, 0.104], ["Ti", 0.1805, 0.3149, 0.8165], ["O", 0.6948, 0.2525, 0.0901], ["O", 0.2348, 0.2151, 0.3555], ["O", 0.1053, 0.5763, 0.5488], ["Nb", 0.0194, 0.6795, 0.997], ["O", 0.8469, 0.6519, 0.0351], ["O", 0.2284, 0.6203, 0.7398], ["O", 0.819, 0.1264, 0.3005], ["O", 0.0728, 0.2319, 0.7382], ["O", 0.5417, 0.4633, 0.4389], ["Ti", 0.5736, 0.3024, 0.464], ["Ti", 0.9625, 0.5378, 0.4774], ["O", 0.5108, 0.3991, 0.1011], ["O", 0.9143, 0.7119, 0.4575], ["O", 0.4244, 0.9615, 0.0246], ["O", 0.9872, 0.7698, 0.14], ["O", 0.3752, 0.6671, 0.3815], ["O", 0.209, 0.3408, 0.5508], ["Nb", 0.5505, 0.9375, 0.1225], ["O", 0.3545, 0.7767, 0.8701], ["Ti", 0.7854, 0.1017, 0.4571], ["Ti", 0.8202, 0.5269, 0.9352], ["O", 0.9029, 0.8235, 0.9242], ["O", 0.1431, 0.765, 0.9593], ["O", 0.2263, 0.988, 0.9487], ["O", 0.1617, 0.0756, 0.585], ["O", 0.5898, 0.0741, 0.1705], ["O", 0.2461, 0.9579, 0.4069], ["O", 0.9262, 0.5237, 0.635], ["O", 0.3047, 0.792, 0.1398], ["O", 0.6993, 0.3536, 0.5716], ["O", 0.628, 0.5786, 0.6212], ["Ti", 0.8263, 0.2298, 0.1804], ["Nb", 0.971, 0.454, 0.1773], ["Nb", 0.5034, 0.6005, 0.5016], ["O", 0.1133, 0.9809, 0.182], ["O", 0.0269, 0.916, 0.5781], ["O", 0.7784, 0.9527, 0.4644], ["O", 0.8372, 0.8426, 0.6629], ["O", 0.4997, 0.8597, 0.2525], ["O", 0.4476, 0.7102, 0.6296], ["O", 0.3602, 0.5248, 0.5586], ["Nb", 0.0303, 0.1054, 0.6588], ["Nb", 0.3037, 0.1099, 0.0183], ["O", 0.1276, 0.6932, 0.3384], ["Nb", 0.1597, 0.3517, 0.385], ["O", 0.6517, 0.1634, 0.4825], ["Ti", 0.2252, 0.6271, 0.4427], ["O", 0.7955, 0.5345, 0.46], ["O", 0.0479, 0.741, 0.7334], ["O", 0.3196, 0.3377, 0.7625], ["O", 0.8952, 0.422, 0.028], ["O", 0.227, 0.7555, 0.5437]]}, "run_times": ["r²SCAN and HSE06 on the channel's crystal in our DFT code (4 atoms): 11 s on 16 vCPUs (Intel Xeon).", "melt, quench and vibrations of the glass with PET-MAD, 6 runs (96 atoms): 1,550 to 1,651 s each on 4 vCPUs (AMD EPYC).", "r²SCAN relaxation of the glass in our DFT code, 6 runs (96 atoms): 234 to 542 s each on 16 vCPUs (AMD EPYC).", "levels of the glass in our DFT code, once with HSE06 and twice with dielectric-dependent PBE0, 6 runs (96 atoms): 279 to 1,022 s each on 16 vCPUs (AMD EPYC, Intel Xeon).", "melt and quench of the insulator on the channel with PET-MAD, 10 runs (289 atoms): 921 to 1,795 s each on 16 vCPUs (AMD EPYC).", "r²SCAN relaxation of the stack in our DFT code, 10 runs (379 atoms): 476 to 1,915 s each on 16 vCPUs (AMD EPYC, Intel Xeon)."]}